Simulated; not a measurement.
{"formula": "Pd", "space_group": "Fm-3m", "property": "a calculation that gave no result", "of": {"calculation": "a random alloy's supercell", "settings": {"element": "Pd", "by": "Co", "share": 0.5}}, "method": {"name": "a random alloy's supercell, for the crystal as relaxed in r²SCAN", "program": "dft"}, "caution": "The crystal's structure or ground state is in some doubt; see the notes after the results.", "structure": {"cell": {"a": 3.912}, "sites": [["Pd", "4a", 0, 0, 0]], "relaxed_in": "r²SCAN", "starting_structure": "a measured one from the Crystallography Open Database"}, "ground_state": {"method": "r²SCAN", "program": "dft", "energy_above_hull_meV_per_atom": 0, "magnetic_order": "ferromagnetic"}, "notes_on_the_results": {"notes": ["It was stopped before it finished.", "The remaining notes are on the crystal's structure and ground state.", "Learned potentials relaxed some other structures of this formula and put them higher, and DFT didn't calculate them, so one may still be lower.", "DFT often gives a metal weak moments that the real one lacks, so this one's may not be real."]}, "run_times": {"this_calculation": ["The learned potential PET-OMat, first guess at the structure, which DFT may not use (1 atom): 8 s on 4 vCPUs (Intel Xeon).", "r²SCAN single point, 11 runs: from 1 s (1 atom, 9×9×9 k-mesh, spin-polarised) to 13 s (4 atoms, 1,728 k-points, spin-polarised, light settings) on 4 vCPUs (AMD EPYC), summing to 59 s.", "r²SCAN relaxation, 5 runs (spin-polarised): from 10 s (1 atom, 20×20×20 k-mesh, 6 steps) to 50 s (2 atoms, 4,000 k-points, 8 steps) on 4 vCPUs (AMD EPYC), summing to 2.5 min.", "r²SCAN relaxation, 2 runs (spin-polarised, 5 steps): 21 s (2 atoms, 10,976 k-points) and 43 s (4 atoms, 5,400 k-points) on 16 vCPUs (AMD EPYC).", "r²SCAN single point with band energies (1 atom, 27×27×27 k-mesh, bands at 515 k-points, spin-polarised): 11 s on 4 vCPUs (AMD EPYC).", "The learned potential PET-OMat, relaxations of the shaken end members, with the choice of their supercell (63 atoms): 37 s on 4 vCPUs (Intel Xeon).", "icet and the learned potential PET-OMat, search for a special quasirandom structure, and its relaxation to start DFT from (63 atoms): 31 s on 4 vCPUs (Intel Xeon).", "r²SCAN relaxation, with its SCF unconverged, 2 runs (63 atoms, 60 k-points, spin-polarised): 3.4 to 7.4 h each on 16 vCPUs (AMD EPYC).", "r²SCAN relaxation, out of memory (63 atoms, 60 k-points, spin-polarised): 10 s on 32 vCPUs (AMD EPYC).", "Together these used 173 vCPU-hours."]}}